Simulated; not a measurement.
{"formula": "RbInS2", "space_group": "C2/c", "property": "the gap in a hybrid whose share of exact exchange follows the crystal's screening", "method": {"name": "a dielectric-dependent hybrid, starting from the crystal as relaxed in r²SCAN+rVV10", "program": "dft", "run_in": "DD-r²SCANH with spin–orbit coupling", "in_general": "DD-r²SCANH is r²SCAN with a share 1/ε∞ of exact exchange at every range. Elements beyond Ni bring spin–orbit coupling, except beside some lanthanides. Zero-point motion, narrowing wide gaps by up to 1 eV, is omitted. Allowing for both, over 39 solids (Riemelmoser et al., 2026, Nat. Commun. 17, 8323) its mean error was 0.1 eV for gaps under 4.5 eV and 0.4 above. HSE06 rivals it only below 2 eV. The DFT code gives the permittivity and the levels, and our own scripts find the band edges among them.", "caveats": ["This hybrid has no fitted number, but its authors chose r²SCAN as its base by agreement with measured band gaps, and this crystal may have been among those compared."]}, "values": {"band_gap_by_DD-r²SCANH_in_eV": 4.21, "excess_of_the_least_direct_gap_over_the_band_gap_by_DD-r²SCANH_in_eV": 0, "electronic_permittivity_by_r²SCAN": 4.03}, "structure": {"cell": {"a": 11.079, "b": 11.079, "c": 15.595, "beta": 100.26}, "sites": [["Rb", "8f", 0.035, 0.1876, 0.3874], ["Rb", "8f", 0.2156, 0.4384, 0.1133], ["In", "8f", 0.1017, 0.1882, 0.6594], ["In", "8f", 0.1469, 0.4367, 0.8408], ["S", "4e", 0, 0.428, 0.25], ["S", "4e", 0, 0.9471, 0.25], ["S", "8f", 0.0467, 0.3129, 0.9391], ["S", "8f", 0.2031, 0.0627, 0.5623], ["S", "8f", 0.2404, 0.1878, 0.2495]], "relaxed_in": "r²SCAN+rVV10", "starting_structure": "a measured one from the Crystallography Open Database"}, "notes_on_the_results": {"notes": ["The DFT code calculated the crystal as relaxed in r²SCAN+rVV10, with no atom moved, in the dielectric-dependent hybrid DD-r²SCANH, which here is r²SCAN with 24.8% exact exchange at every range.", "That share is the inverse of the electronic permittivity, which by perturbation theory in r²SCAN is 4.03, the mean of the principal values 3.81, 4.14 and 4.14.", "Band gap in DD-r²SCANH, with spin–orbit coupling: 4.21 eV, direct, at Γ. Without the coupling the band gap is 4.24 eV."]}, "run_times": {"this_calculation": ["r²SCAN DFPT permittivity and Born charges with their ground state (32 atoms, 18 k-points, further k-points of its own for the field's response): 50 s on 16 vCPUs (AMD EPYC).", "r²SCAN-based global hybrid single point with band energies (32 atoms, 9 k-points, bands at 6 k-points): 6.5 min on 32 vCPUs (Intel Xeon).", "r²SCAN+SOC single point with band energies (32 atoms, 9 k-points, with a search for the band edges over many further k-points): 65 s on 16 vCPUs (Intel Xeon).", "r²SCAN-based global hybrid+SOC single point (32 atoms, 9 k-points): 72 min on 32 vCPUs (Intel Xeon).", "Together these used 43 vCPU-hours."]}}